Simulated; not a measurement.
{"formula": "SnSbAsSe", "space_group": "R3m", "property": "refractive index and optical absorption", "method": {"name": "r²SCAN+rVV10 by independent particles, moved to HSE06's gap, without excitons, local fields, phonons or spin–orbit coupling", "program": "dft", "known_error": "In our tests on 54 crystals with direct gaps over 1.2 eV, it missed the refractive index measured below the gap by 3% on average, while Abbe numbers were about a quarter too high, and absorption near the edge was often only half the measured."}, "notes": ["Local fields would lower the index and the absorption most for light polarised perpendicular to its layers. In our tests on four layered semiconductors, that index less the one within the layers was 0.2 to 0.6 too high, so a large birefringence may be half the real one, and a small one many times too small or of the wrong sign. If p, d or f levels of Sb form a band edge, spin–orbit coupling mixes them, which can brighten a weak or forbidden transition, though not one that parity forbids.", "The onsets share the error of HSE06's gap. In our tests on 150 semiconductors to which it gave 1 to 4 eV, HSE06 missed the measured gap by 0.3 eV on average, and was up to about 1 eV too narrow in ionic ones.", "Coordinates of k are in the reciprocal axes of the conventional cell.", "The remaining notes are on the crystal's structure and ground state.", "Without spin–orbit coupling, a narrow gap in r²SCAN+rVV10 of a compound of Sb, Te, Hg or Tl can be too wide as well as too narrow."], "caution": "Some of these results are doubtful; see the notes after them.", "values": {"refractive_index_at_long_wavelengths": 2.9, "electronic_permittivity": 8.39, "refractive_index_at_589_nm": 3.45, "refractive_index_at_589_nm_by_polarisation": {"across c": 3.66, "along c": 2.98}, "birefringence_at_long_wavelengths": 0.489, "birefringence_at_589_nm": 0.682, "abbe_number": null, "onset_of_direct_absorption_at_1_per_μm_eV": 2.01, "onset_above_band_gap_eV": 0.68, "onset_of_direct_absorption_at_10_per_μm_eV": 2.57, "direct_absorption_at_589_nm_per_μm": 1.9, "efficiency_of_an_ideal_solar_cell_0.5_μm_thick_by_direct_absorption_percent": 13.2}, "structure": {"cell": {"a": 3.832, "c": 33.414}, "sites": [["Sn", "3a", 0, 0, 0], ["Sb", "3a", 0, 0, 0.4992], ["As", "3a", 0, 0, 0.1212], ["Se", "3a", 0, 0, 0.6198]], "relaxed_in": "r²SCAN+rVV10", "starting_structure": "a calculated one from the Alexandria database"}, "ground_state": {"method": "r²SCAN+rVV10", "program": "dft", "energy_above_hull_meV_per_atom": 124, "magnetic_order": "none"}, "notes_on_the_results": {"notes": ["Every transition is moved up by 0.30 eV, which makes the least direct gap 1.95 eV, as in HSE06. The band gap in HSE06 is 1.33 eV, and without phonons nothing is absorbed between the two.", "The transition across r²SCAN+rVV10's least direct gap, at a point near k = (0.27, 0, 0.15), is weak: its Kane energy 2|p|²/m is 0.15 eV, as a mean over polarisations (0.19 across c and 0.07 along c). The first transition at that point whose mean Kane energy is 1 eV or more lies 1.25 eV higher.", "The polarisations' onsets lie close together: their spread, from where one reaches 1 per μm to where all do, is 0.03 eV.", "Up to 9 eV, the mean ε₂, smoothed by 0.1 eV, has peaks of 18 at 3.4 eV and 11 at 6.2 eV.", "Light of 589 nm lies above the direct gap, so the index there is the real part of a complex one, which we haven't tested and which can change fast with the wavelength. The mean index rises by 0.4615 from 656 to 486 nm, for an Abbe number of 5.3, which doesn't count, since the crystal absorbs at or near those wavelengths.", "Sunlight (AM1.5G) offers 35.3 mA/cm² above the band gap of 1.33 eV, of which a film 500 nm thick on a mirror, with no reflection at its front, absorbs 14.3 by direct transitions. With only the radiative loss of a perfect absorber with that gap, a film's efficiency would be 13.2%. With so indirect a gap a real film also absorbs with a phonon's help, as silicon does, and could be far more efficient.", "Spin–orbit coupling, which is left out, narrows the least direct gap by 0.11 eV, and may move the onsets by as much."]}, "run_times": {"this_property": ["HSE06 single point with band energies (4 atoms, 98 k-points, bands at 6 k-points): 18 s on 16 vCPUs (AMD EPYC).", "r²SCAN+rVV10 single point with independent-particle optics, 2 runs (4 atoms, 128 k-points): 23 s (1 k-point for the optics, 9 empty bands) and 2.8 min (25 empty bands, k·p interpolation between the k-points) on 4 vCPUs (AMD EPYC).", "Together these used 18 vCPU-minutes."]}}